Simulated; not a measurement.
{"formula": "La5Sn3", "space_group": "P6_3/mcm", "property": "magnetic moments under pressure", "method": {"name": "r²SCAN, from cells of slightly less and more volume with the shape and atoms relaxed, at 0 K", "program": "dft", "known_error": "In our tests of r²SCAN on three strongly magnetic metals, the net moment's fall with pressure was within 12% of the measured one in two of them, but three times too small in YFe₂, and in 29 crystals whose d ln m/d ln V was 1 or more, another meta-GGA found no magnetic order in half, and typically differed by a factor of two in the rest."}, "notes": ["The values leave out spin–orbit coupling.", "The remaining notes are on the crystal's structure and ground state.", "r²SCAN can give a metal moments that are too large, or that the real one lacks, and can choose the wrong order."], "values": {"log_moment_slope_with_log_volume": 0.31, "hydrostatic_bulk_modulus_GPa": 46.9}, "structure": {"cell": {"a": 9.624, "c": 6.936}, "sites": [["La", "4d", "1/3", "2/3", 0], ["La", "6g", 0.2619, 0, 0.25], ["Sn", "6g", 0.6167, 0, 0.25]], "relaxed_in": "r²SCAN", "starting_structure": "a calculated one from the Materials Project"}, "ground_state": {"method": "r²SCAN", "program": "dft", "energy_above_hull_meV_per_atom": 0, "magnetic_order": "ferromagnetic"}, "notes_on_the_results": {"notes": ["With 2% less and more volume (steps of 0.02 in ln V), and the shape and atoms relaxed, in the same magnetic order, the pressure changes by +0.97 and −0.90 GPa, which is a bulk modulus of 46.9 GPa. Each 1% of volume changes a by 0.24% and c by 0.53%.", "The integral of the spin density's size, which is 0.42 μB per atom, changes by −0.68% when squeezed and by +0.56% when stretched, so d ln m/d ln V is 0.31. The net moment changes by −0.008 and +0.004 μB per formula unit."]}, "run_times": {"this_property": ["r²SCAN relaxation in a fixed cell, 7 runs (16 atoms, 175 k-points, spin-polarised): from 46 s (2 steps) to 69 s (3 steps) on 16 vCPUs (AMD EPYC), summing to 6.6 min."]}}